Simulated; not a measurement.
{"formula": "KNbO3", "space_group": "Amm2", "property": "Pockels effect", "method": {"name": "r²SCAN perturbation theory for χ⁽²⁾, the Raman tensors, the Born charges and the vibrations at Γ, in a clamped cell at 0 K and at low optical frequency", "program": "The DFT code, with our own scripts for combining those by Veithen, Gonze and Ghosez's formula", "known_error": "In our tests of χ⁽²⁾, from which the electrons' part follows, on 17 crystals with gaps over 1.5 eV in r²SCAN, a main entry was typically 15% from the one measured with infrared light and at worst 3 times it, in NaNO₂, and small entries were far rougher."}, "notes": ["The electrons' response keeps r²SCAN's own gap, which is about 2.5 eV on its k-mesh, though a mesh can miss the band edges. The electrons' part of r doesn't rest on the vibrations, and is given for its own best directions.", "The remaining notes are on the crystal's structure and ground state.", "The gap in r²SCAN is typically 20 to 30% too narrow, by our tests."], "values": {"largest_r_pm_per_V": null, "largest_n3r_pm_per_V": null, "largest_n3r_over_the_permittivity_along_the_field_pm_per_V": null, "largest_electrons_part_pm_per_V": 3.8, "refractive_indices_for_light_polarised": {"along a": 2.302, "along b": 2.207, "along c": 2.124}}, "measured": ["The measured refractive index is 2.28, for light of 846 nm polarised along a, the higher of two indices (quoted by Ludlow et al., arXiv:physics/0102032, 2001). In this crystal's measurements the axes have been renamed where needed, so that they should be the calculated cell's. The papers may name them otherwise.", "The measured refractive index is 2.13, for light of 846 nm polarised along c, the lower of two indices (quoted by Ludlow et al., arXiv:physics/0102032, 2001). In this crystal's measurements the axes have been renamed where needed, so that they should be the calculated cell's. The papers may name them otherwise.", "An index that is measured with visible or near-infrared light lies above its long-wavelength limit, and the more so the nearer the light is to the gap.", "Measured: refractive index 2.33 (perovskite, single crystal, at 514 nm, in the basal plane, 298 K).", "Measured: refractive index 2.17 (single crystal, at 633 nm, along c).", "Measured: refractive index 2.17 (single crystal, along c, n3)."], "structure": {"cell": {"a": 3.966, "b": 5.716, "c": 5.742}, "sites": [["K", "2a", 0, 0, 0], ["Nb", "2b", 0.5, 0, 0.4854], ["O", "2a", 0, 0, 0.5226], ["O", "4e", 0.5, 0.2463, 0.2703]], "relaxed_in": "r²SCAN", "starting_structure": "a measured one from the Crystallography Open Database"}, "ground_state": {"method": "r²SCAN", "program": "dft", "energy_above_hull_meV_per_atom": 0, "magnetic_order": "none"}, "notes_on_the_results": {"notes": ["No r is given. A polar vibration, at 40i cm⁻¹, is too near zero to tell whether the crystal would distort, since for such a vibration a real frequency under 53 cm⁻¹ can't be told from an imaginary one. That vibration's kinetic energy is 60% O and 39% Nb."]}, "run_times": {"this_property": ["r²SCAN DFPT Raman tensors and χ⁽²⁾ with their ground state (5 atoms, 4×4×4 k-mesh, 9×9×9 k-mesh for the density and further k-points of its own for the field's response): 42 s on 16 vCPUs (Intel Xeon).", "r²SCAN DFPT Γ-point phonons, permittivity and Born charges with their ground state (5 atoms, 128 k-points, further k-points of its own for the field's response): 42 s on 4 vCPUs (Intel Xeon Platinum 8259CL).", "r²SCAN DFPT Γ-point phonons with their ground state (5 atoms, 600 k-points): 29 s on 4 vCPUs (Intel Xeon 6975P-C).", "Together these used 16 vCPU-minutes."]}}